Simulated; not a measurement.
{"formula": "Sr3Pt2P4", "space_group": "C2/m", "property": "electric field gradients and quadrupole couplings", "method": {"name": "r²SCAN", "program": "dft", "known_error": "In our tests on 74 crystals, 83 quadrupole couplings of various elements lay typically 10% from the measured ones, and within 25% four times in five, though small ones can be far off."}, "notes": ["The gradients are for atoms at rest. Vzz is the tensor's principal value of largest size. A coupling is the size of eQVzz/h, for the isotope's tabulated quadrupole moment Q (Stone, IAEA, INDC(NDS)-0833, 2021). A site's number counts its element's sites in the structure's order.", "Spin–orbit coupling is left out, which can move the gradients at and beside Pt. In our tests it moved some heavy elements' by next to nothing, and Bi's in Bi₂Se₃ by over half."], "caution": "Some of these results are doubtful; see the notes after them.", "structure": {"cell": {"a": 11.285, "b": 4.194, "c": 8.231, "beta": 95.31}, "sites": [["Sr", "2a", 0, 0, 0], ["Sr", "4i", 0.3335, 0, 0.3305], ["Pt", "4i", 0.3896, 0, 0.7199], ["P", "4i", 0.0535, 0, 0.3883], ["P", "4i", 0.2768, 0, 0.943]], "relaxed_in": "r²SCAN", "starting_structure": "a calculated one from the Alexandria database"}, "values": {"sites": {"Sr1": {"Vzz_1e21_V_per_m2": -3.64, "asymmetry": 0.61, "Vzz_axis": "at 26° to its shortest bond (to P)", "isotope": "87Sr", "quadrupole_coupling_size_MHz": 26.9, "highest_NQR_line_MHz": 4.34}, "Sr2": {"Vzz_1e21_V_per_m2": -3.84, "asymmetry": 0.61, "Vzz_axis": "at 29° to its shortest bond (to Pt)", "isotope": "87Sr", "quadrupole_coupling_size_MHz": 28.3, "highest_NQR_line_MHz": 4.57}, "Pt": {"Vzz_1e21_V_per_m2": null}, "P1": {"Vzz_1e21_V_per_m2": 6.59, "asymmetry": 0.53}, "P2": {"Vzz_1e21_V_per_m2": 10.4, "asymmetry": 0.39}}}, "ground_state": {"method": "r²SCAN", "program": "dft", "energy_above_hull_meV_per_atom": 27, "magnetic_order": "none"}, "notes_on_the_results": {"notes": ["In 10²¹ V/m², Vzz comes out as +39.0 (asymmetry 0.08) at Pt. That isn't given as a value, since it's what is left of large parts that cancel, on which our codes have disagreed.", "At P1 and P2, a coarser mesh of k-points may change the gradient by up to a quarter, or by 0.04 × 10²¹ V/m² where it is small."]}, "run_times": {"this_property": ["r²SCAN single point with electric field gradients, 2 runs (9 atoms): 15 s (1,024 k-points) and 27 s (2,160 k-points) on 16 vCPUs (AMD EPYC)."]}}